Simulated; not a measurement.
{"fragment": "Si2H6", "formula": "Si2H6", "covered_by": "Co*, 24 in the cell, or 20.5 a nm²", "face": "CoSi(100)", "about": "Part of a network of reactions for the thermal atomic layer deposition of CoSi on itself. The slab was cut from the crystal at rev-vdW-DF2's lattice (a = 4.419 Å), and is 7.5 Å thick, with its lowest 50% of atoms held and Co and Si outermost. In rev-vdW-DF2 it had the lowest surface energy, by only 1 to 3%, of 29 endings of 6 low-index faces that aren't polar, each in its smallest cell, at chemical potentials midway between those of the film's equilibria with its two neighbouring solids. In rev-vdW-DF2's tests of this slab with Cl, CO and an adatom, a finer k-mesh than the energies' moved an energy of adsorption by up to 0.008 eV (0.5%), a wider cell (where the site was the same) by 0.005 eV (0.3%), and more held layers by 0.01 eV (0.7%), where the percentages are of those energies' mean size. The clean slab has no moment in rev-vdW-DF2, but r²SCAN+rVV10 has a magnetic state that is 20 meV an atom lower, which isn't used.", "method": "Plane-wave PAW DFT in our DFT code. rev-vdW-DF2 made the structures and vibrations, from starts that learned potentials proposed, and r²SCAN+rVV10, optB88-vdW and RPBE are single points on those structures. optB88-vdW is close kin to rev-vdW-DF2, so their agreement shows little. RPBE has no dispersion, so it binds large fragments too weakly, to the slab and to each other. A star marks what is adsorbed. Energies are electronic, with no zero-point energy unless they say so. PET-MAD ran with D3 dispersion. The slab is Co48Si48, with its lowest 48 atoms held, in a cell of 1.17 nm² by 27.5 Å, with a dipole correction. Its k-mesh is 2×2 shifted for structures and 3×3 for energies, which are extrapolated from a Gaussian smearing of 0.2 eV. Each energy had a search for lower electronic states. rev-vdW-DF2's also tested for a magnet, and the other methods have spin only where it found one. In a bond or a structure the slab's atoms are marked (s) and the layer's (l), and z is from the slab's highest atom under the layer alone. Atoms count as bonded within 1.22 times the sum of their covalent radii plus 0.1 Å, and hollows of different stacking aren't told apart. The layer serves as the surface. Its atoms stay near their places in the lowest arrangement found in which all touch the slab, and none of the slab's moves by over about 1.8 Å. Each energy is taken against that layer alone. Whatever the equation names is added to the whole layer. Whether such a layer would form, or last at a process's temperature, isn't tested here.", "the_layer_alone_in_rev-vdW-DF2": {"copies_by_their_bonds": {"Co to 1 Co and 1 Si": 12, "Co to 2 Co and 3 Si": 6, "Co to 3 Co and 2 Si": 6}, "contacts_of_bonding_length_between_copies": {"Co–Co": 72}}, "known_errors": ["Against 9 binding energies of H, O and small molecules on Ru, Rh and Ir, derived from measurements, the mean absolute error was 0.33 eV (29% of the mean size) in rev-vdW-DF2, 0.49 (43%) in r²SCAN+rVV10, 0.33 (29%) in optB88-vdW and 0.29 (25%) in RPBE. In rev-vdW-DF2, all of them were too strong. RPBE's error is mostly that of NH₃ and two alkanes, which it binds too weakly or not at all. In rev-vdW-DF2, 7 differences between them of over 0.2 eV (0.61 on average) were 25% off, and 100% had the right sign. So rev-vdW-DF2 missed our pass mark (0.2 eV and 25%, with differences under 50% off and 85% right in sign). Trends between faces are barely tested. No measured case had a halogen, a precursor or a large ligand, or was on Mo or a compound.", "That check is of clean faces. Among spectators only two values were checked, water's binding among O on Ru and CO's barrier to burning among O on Rh (with 0.44 of a layer, against the measured 0.5), and the mean absolute error was 0.18 eV (20% of the mean size) in rev-vdW-DF2, 0.33 (37%) in r²SCAN+rVV10, 0.18 (21%) in optB88-vdW and 0.27 (30%) in RPBE. These are too few for a pass.", "A lower arrangement may exist. A fragment that is no step's reactant has seldom had such a start.", "Of 161 random states and tops on covered faces, a search twice as long from another seed found one lower by over 0.1 eV for 29 (18%), by 1.12 eV at most, and only a higher one for 25. It found one for 1 of the 2 that had none.", "In 14 random cases with no spin in the narrower cells, VASP's r²SCAN+rVV10 gave the saddles' heights over their two ends within 0.008 eV of this program's on average (1.0% of their mean size), and 0.04 eV at worst."], "search": "The learned potential PET-MAD relaxed 40 starts. The starts brought the free molecule down onto the layer, so a lower form may lie behind a barrier. Another learned potential relaxed the lowest again, with more starts. DFT relaxed 2 of the proposed structures.", "outcome": "No minimum was found in which it and the layer both stay whole. In rev-vdW-DF2 the lowest of the starts that broke gave 2 SiH* + 4 H*.", "run_times": ["a search for a fragment's layers with the learned potential PET-MAD (124 atoms): 4,373 s on 16 vCPUs (AMD EPYC).", "anneals by molecular dynamics, and relaxations with a learned potential, and not DFT (120 atoms): 119 s on one shared H100.", "relaxations with a learned potential, and not DFT, 2 runs (120 to 128 atoms): 2 to 18 s each on one shared H100.", "rev-vdW-DF2 relaxation of a slab in our DFT code, 6 runs (120 to 128 atoms): 285 to 3,413 s each on 16 vCPUs (AMD EPYC, Intel Xeon).", "rev-vdW-DF2 single point on a slab in our DFT code, with a search for lower electronic states, 2 runs (120 atoms): 258 to 279 s each on 32 vCPUs (AMD EPYC).", "a search for a fragment's poses with the learned potential PET-MAD (128 atoms): 795 s on 16 vCPUs (Intel Xeon).", "r²SCAN+rVV10 single point on a slab in our DFT code, with a search for lower electronic states (120 atoms): 289 s on 16 vCPUs (AMD EPYC).", "rev-vdW-DF2 single point on a slab in our DFT code, with a search for lower electronic states, 2 runs (120 atoms): 103 to 682 s each on 16 vCPUs (AMD EPYC, Intel Xeon).", "optB88-vdW single point on a slab in our DFT code, with a search for lower electronic states (120 atoms): 281 s on 32 vCPUs (AMD EPYC).", "RPBE single point on a slab in our DFT code, with a search for lower electronic states (120 atoms): 314 s on 32 vCPUs (AMD EPYC)."]}